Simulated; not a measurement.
{"formula": "GeSiS4", "space_group": "I-4", "property": "point defect", "of": {"defect": "S vacancy"}, "method": {"name": "r²SCAN supercell at one k-point, searched from several starting structures in PBEsol, corrected for its size, and set against HSE06's band edges", "program": "VASP 6.6.1, with our DFT code for the band edges and the permittivity, and pydefect 0.10.1 for the correction", "known_error": "Seven anion vacancies' levels were 0.6 eV from measured ones on average; formation energies were 0.5 eV off for Schottky and Frenkel pairs, nearly all in halides, and a like calculation of neutral oxygen vacancies was 0.8 eV off."}, "notes": ["Charges from +2 to −2 were calculated, in a supercell of 48 atoms whose images lie 11.2 Å apart. There, at one mean-value k-point, away from Γ, VASP relaxed 14 defect structures with PBEsol, and then, with r²SCAN, the best at each charge that the defect held. A relaxation stops, often at its first step in the second functional, once it is predicted to gain under 4 meV more in the first or 8 meV in the second, and that gain is counted. One that runs out of steps may have up to 50 meV left. The size correction (after Kumagai and Oba) uses a static permittivity of 7.2 to 8.6 by axis.", "The remaining notes are on the crystal's structure and ground state.", "The gap in r²SCAN is typically 20 to 30% too narrow, by our tests."], "caution": "Some of these results are doubtful; see the notes after them.", "structure": {"cell": {"a": 5.616, "c": 8.853}, "sites": [["Ge", "2a", 0, 0, 0], ["Si", "2c", 0, 0.5, 0.25], ["S", "8g", 0.223, 0.2591, 0.1288]], "relaxed_in": "r²SCAN", "starting_structure": "a calculated one from the Alexandria database"}, "values": {"host_band_gap_eV": 3.58, "stable_charges": [2, 0, -1, -2], "transition_levels": [{"charges": "+2/0", "above_valence_band_eV": 1.03, "below_conduction_band_eV": 2.55}, {"charges": "0/-1", "above_valence_band_eV": 2.77, "below_conduction_band_eV": 0.81}, {"charges": "-1/-2", "above_valence_band_eV": 3.16, "below_conduction_band_eV": 0.42}], "formation_energy_with_fermi_level_at_valence_band_top_eV": {"+2": -0.66, "+1": 0.84, "0": 1.4, "-1": 4.18, "-2": 7.34}, "formation_energy_with_fermi_level_in_mid_gap_eV": 1.4, "growth_for_these_energies": {"favours_the_defect": "most", "chemical_potentials_from_elements_at_0_K_eV": {"S": -0.6}, "in_equilibrium_with": ["the phases into which the crystal would decompose, in its place", "elemental Ge", "solid SiS₂ from the Materials Project"]}, "opposite_growth": {"chemical_potentials_from_elements_at_0_K_eV": {"S": 0.0}, "in_equilibrium_with": ["the phases into which the crystal would decompose, in its place", "elemental S"], "adds_to_formation_energy_eV": 0.6}, "unpaired_electrons": {"+2": 0, "0": 0, "-1": 1, "-2": 0}, "capture_of_a_carrier": {"charge_before": 2, "captures": "electron", "zero_phonon_line_eV": 2.09, "relaxation_energy_eV": 0.64, "mean_phonon_energy_meV": 30, "huang_rhys_factor": 21.6, "classical_barrier_to_nonradiative_capture_eV": 0.82, "emission_peak_if_radiative_eV": 1.45, "emission_width_at_300_K_eV": 0.45}}, "ground_state": {"method": "r²SCAN", "program": "our DFT code", "energy_above_hull_meV_per_atom": 9, "magnetic_order": "none"}, "notes_on_the_results": {"notes": ["Aligned by the mean electrostatic potential, HSE06's valence-band top lies 0.46 eV below r²SCAN's, and its conduction-band bottom 0.30 eV above r²SCAN's, whose gap is 2.82 eV with the supercell's settings. Unless it is said below, a deep level stays put while those edges move, so its depth changes by that edge's shift.", "The level (+2/0) takes more than one electron at once (negative U), and there the charge +1 lies 0.46 eV higher.", "At a charge of +2, one Si atom nearby moves 1.3 Å away from the site, and then has 4 S at 2.09 to 2.44 Å. At a charge of 0, its nearest Si (at first 2.13 Å away) moves about 0.2 Å inwards, and its nearest Ge (at first 2.23 Å away) moves about 0.35 Å inwards. At a charge of −1, with one unpaired electron and 60% of the atoms' spin on one Si, one Ge and one S, its nearest Si (at first 2.13 Å away) moves about 0.15 Å inwards, and its nearest Ge (at first 2.23 Å away) moves about 0.4 Å inwards. At a charge of −2, its nearest Si (at first 2.13 Å away) moves about 0.2 Å inwards, and its nearest Ge (at first 2.23 Å away) moves about 0.4 Å inwards.", "These energies put the crystal 9 meV per atom above its competing phases of other formulas, which is within the functional's error, so it is taken as level with them, which narrows the chemical potentials' range or fixes them.", "At a charge of +2 the defect can capture an electron from the conduction-band bottom, which frees 2.09 eV. The atoms then move, by 6.8 amu^½ Å in mass-weighted distance, and give 0.64 eV to phonons, so the emission peaks at 1.45 eV. Of that relaxation, 0.09 eV is the correction for the cell's size, mostly for the ions' polarisation beyond it. The motion and its forces are only those within the cell. By the forces that set off that motion, the phonons' mean energy is 30 meV, and so the Huang–Rhys factor is 22. That makes the band 0.32 eV wide at half its height in the cold, and 0.45 eV at 300 K. The two states' parabolas cross 0.82 eV up, which is the classical barrier to capture without light. Any error in HSE06's gap passes into these energies. This capture is at the level (+2/+1), 1.49 eV above the valence-band top and 2.09 eV below the conduction-band bottom. That isn't among the levels above, since the state at a charge of +1 misses being stable by 0.46 eV where it comes nearest. In that state, with one unpaired electron and 69% of the atoms' spin on one Ge and two S, one Ge atom nearby moves 1.5 Å away from the site, and then has 3 S at 2.29 to 2.32 Å. Stiff modes rule the phonons' mean energy, so the Huang–Rhys factor is a lower bound. The electron is taken from its band's edge, though by this method it first traps itself in this crystal, by perhaps 0.25 eV, which would lower the zero-phonon line by as much. In our tests in GaN, this method's emission peaks were 0.15 to 0.9 eV too low.", "With the Fermi level less than 0.33 eV above the valence-band top its energy is below zero, so it would form until it had pushed the Fermi level back.", "Only the nearest neighbours are listed, so longer bonds may be left out. HSE06 often makes so wide a gap too narrow, by a few tenths of an eV or, in the widest, by over 2 eV, so levels may lie further from one edge or both than is given, and one just inside the true gap may be missed. The edges' error also passes into the formation energies of charged states, and of those with a shallow or localised carrier."]}, "run_times": {"this_property": ["Our DFT code, r²SCAN single point (6 atoms, 4×4×4 k-mesh): 13 s on 4 vCPUs (AMD EPYC 7571).", "Our DFT code, HSE06 single point with band energies (6 atoms, 4×4×4 k-mesh, bands at 2 k-points): 17 s on 16 vCPUs (AMD EPYC).", "Our DFT code, r²SCAN single point with band energies (6 atoms, 5×5×5 k-mesh, bands at 4 k-points): 7 s on 4 vCPUs (AMD EPYC).", "Our DFT code, r²SCAN DFPT Γ-point phonons, permittivity and Born charges with their ground state (6 atoms, 4×4×4 k-mesh, further k-points of its own for the field's response): 29 s on 4 vCPUs (Intel Xeon Platinum 8488C).", "pydefect, finite-size charge corrections, 16 runs: 2 to 3 s each on 4 vCPUs, summing to 34 s.", "Its runs, timed or not, include those on the perfect crystal, and any on an element, but not those behind its hull of competing phases."]}}